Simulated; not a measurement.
{"formula": "Ca3Sn2O7", "space_group": "Cmc2_1", "property": "electric field gradients and quadrupole couplings", "method": {"name": "r²SCAN", "program": "dft", "known_error": "In our tests on 74 crystals, 83 quadrupole couplings of various elements lay typically 10% from the measured ones, and within 25% four times in five, though small ones can be far off."}, "notes": ["The gradients are for atoms at rest. Vzz is the tensor's principal value of largest size. A coupling is the size of eQVzz/h, for the isotope's tabulated quadrupole moment Q (Stone, IAEA, INDC(NDS)-0833, 2021). A site's number counts its element's sites in the structure's order.", "Spin–orbit coupling is left out, which can move the gradients at and beside Sn. In our tests it moved some heavy elements' by next to nothing, and Bi's in Bi₂Se₃ by over half.", "The remaining notes are on the crystal's structure and ground state.", "The gap in r²SCAN is typically 20 to 30% too narrow, by our tests."], "caution": "The crystal's structure or ground state is in some doubt; see the notes after the results.", "structure": {"cell": {"a": 19.661, "b": 5.561, "c": 5.72}, "sites": [["Ca", "4a", 0, 0.2362, 0], ["Ca", "8b", 0.1916, 0.2416, 0.1119], ["Sn", "8b", 0.1003, 0.2512, 0.555], ["O", "4a", 0, 0.3542, 0.5934], ["O", "8b", 0.0783, 0.0521, 0.255], ["O", "8b", 0.1212, 0.4483, 0.8524], ["O", "8b", 0.2003, 0.16, 0.5185]], "relaxed_in": "r²SCAN", "starting_structure": "a calculated one from the Materials Project"}, "values": {"sites": {"Ca1": {"Vzz_1e21_V_per_m2": -2.78, "asymmetry": 0.17, "isotope": "43Ca", "quadrupole_coupling_size_MHz": 2.75, "highest_NQR_line_MHz": 0.587}, "Ca2": {"Vzz_1e21_V_per_m2": 2.17, "asymmetry": 0.68, "isotope": "43Ca", "quadrupole_coupling_size_MHz": 2.14, "highest_NQR_line_MHz": 0.437}, "Sn": {"Vzz_1e21_V_per_m2": -5.53, "asymmetry": 0.07}, "O1": {"Vzz_1e21_V_per_m2": 8.94, "asymmetry": 0.24, "Vzz_axis": "along a", "isotope": "17O", "quadrupole_coupling_size_MHz": 5.53, "highest_NQR_line_MHz": 1.64}, "O2": {"Vzz_1e21_V_per_m2": 8.55, "asymmetry": 0.1, "Vzz_axis": "at 15° to its shortest bond (to Sn)", "isotope": "17O", "quadrupole_coupling_size_MHz": 5.29, "highest_NQR_line_MHz": 1.59}, "O3": {"Vzz_1e21_V_per_m2": 8.27, "asymmetry": 0.01, "Vzz_axis": "at 17° to its shortest bond (to Sn)", "isotope": "17O", "quadrupole_coupling_size_MHz": 5.12, "highest_NQR_line_MHz": 1.54}, "O4": {"Vzz_1e21_V_per_m2": 6.17, "asymmetry": 0.11, "Vzz_axis": "towards a neighbouring Sn", "isotope": "17O", "quadrupole_coupling_size_MHz": 3.82, "highest_NQR_line_MHz": 1.14}}}, "ground_state": {"method": "r²SCAN", "program": "dft", "energy_above_hull_meV_per_atom": 25, "magnetic_order": "none"}, "notes_on_the_results": {"notes": ["By Löwdin's projections, O1's p orbital along the axis of Vzz holds 1.54 electrons, and the two across it 1.78 each on average; O2's p orbital along the axis of Vzz holds 1.55 electrons, and the two across it 1.78 each on average; O3's p orbital along the axis of Vzz holds 1.55 electrons, and the two across it 1.78 each on average. These counts move charge from anions to cations, so they compare only between sites with like neighbours, and to about 0.03 electron. In our tests such counts followed large changes of a gradient, but not always those of about 10%.", "The remaining notes are on the crystal's structure and ground state.", "Learned potentials relaxed some other structures of this formula and put them higher, and DFT didn't calculate them, so one may still be lower."]}, "run_times": {"this_property": ["r²SCAN single point with electric field gradients (24 atoms, 160 k-points): 12 s on 16 vCPUs (AMD EPYC).", "r²SCAN single point (24 atoms, 160 k-points): 18 s on 16 vCPUs (AMD EPYC).", "Together these used 8.0 vCPU-minutes."]}}